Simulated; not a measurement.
{"formula": "Si2ON2", "space_group": "Cmc2_1", "property": "the elastic constants, and the bulk, shear and Young's moduli", "method": {"name": "small strains, starting from the crystal as relaxed in r²SCAN+rVV10", "program": "our DFT code", "run_in": "r²SCAN+rVV10", "as_run": ["Our DFT code strained the relaxed crystal, in r²SCAN+rVV10."], "in_general": "The cell is strained slightly along each independent direction, its atoms are relaxed, and the elastic constants are read from the stresses, in the ground state's own method and magnetic order. The moduli are Hill's means for a dense polycrystal at 0 K. They say how a perfect crystal gives at first, and nothing of when it yields or breaks. Our DFT code, VASP or ABINIT gives the forces and stresses, and our own scripts fit the constants to them. Outside our DFT code they also relax the atoms, and they correct VASP's stress for its cutoff."}, "notes": ["Our DFT code strained the relaxed crystal, in r²SCAN+rVV10."], "structure": {"cell": {"a": 8.868, "b": 5.482, "c": 4.845}, "sites": [["Si", "8b", 0.1762, 0.1518, 0], ["O", "4a", 0, 0.2166, 0.0548], ["N", "8b", 0.2163, 0.1248, 0.6541]], "relaxed_in": "r²SCAN+rVV10", "starting_structure": "a measured one from the Crystallography Open Database"}, "values": {"bulk_modulus_in_GPa": 126, "shear_modulus_in_GPa": 101, "Young's_modulus_in_GPa": 239}, "notes_on_the_results": {"notes": ["Elastic constants in GPa (atoms relaxed under strains of about 1%, x along a and y in the plane of a and b): C₁₁ = 310, C₁₂ = 67.4, C₁₃ = 45.4, C₂₂ = 231, C₂₃ = 24.4, C₃₃ = 335, C₄₄ = 144, C₅₅ = 63.1, C₆₆ = 78.3.", "A polycrystal, by Hill's mean: bulk modulus 126 GPa, shear modulus 101 GPa, Young's modulus 239 GPa, Poisson's ratio 0.19."]}, "run_times": {"this_calculation": ["Our DFT code, r²SCAN+rVV10 relaxation in a fixed cell for the elastic constants (10 atoms, 160 k-points, 5 steps): 10 s on 16 vCPUs (AMD EPYC).", "Our DFT code, r²SCAN+rVV10 relaxation in a fixed cell for the elastic constants, 6 runs (10 atoms, 160 k-points): from 6 s (1 step) to 32 s (5 steps) on 4 vCPUs, summing to 94 s.", "Together these used 8.9 vCPU-minutes."]}}